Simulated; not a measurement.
{"formula": "UCl4F", "space_group": "I4/m", "property": "altermagnetism and spin splitting", "method": {"name": "r²SCAN+rVV10", "program": "dft", "known_error": "Its classing of a given order agreed with a second analysis for all 137 antiferromagnets in our tests, so it is as sure as the calculated order and structure."}, "notes": ["These values belong to the calculated collinear order, which may well not be the real one, and another order would have others.", "The values leave out spin–orbit coupling.", "The remaining notes are on the crystal's structure and ground state.", "A partly filled 5f shell has several states in r²SCAN, and a calculation can end in one that is up to 0.1 eV per atom above the lowest, with another gap and another ranking of the magnetic orders. In our tests against measurement, r²SCAN bound uranium's fluorides and chlorides too strongly, by 0.06 to 0.24 eV per atom, and most at its highest valences.", "The moments on uranium are the spins alone, without the orbital moment, which opposes the spin and is usually as large or larger. The real moments on uranium, and their order, may be quite different, or they may vanish.", "r²SCAN puts the filled 5f levels of uranium too high and the empty ones too low, so the real gap may be much wider than r²SCAN's, as it was by 1.5 to 2 eV in our tests of three dioxides.", "With spin–orbit coupling a gap in r²SCAN+rVV10 is usually too narrow, so it needn't be nearer the real one than the gap without.", "r²SCAN+rVV10 can choose the wrong magnetic order, or give one to a crystal that really has none."], "values": {"is_altermagnet": false, "largest_spin_moment_within_a_sphere_μB": 1.0}, "structure": {"cell": {"a": 8.57, "c": 4.469}, "sites": [["U", "2a", 0, 0, 0], ["Cl", "8h", 0.0776, 0.278, 0], ["F", "2b", 0, 0, 0.5]], "relaxed_in": "r²SCAN+rVV10", "starting_structure": "a calculated one from the Alexandria database"}, "ground_state": {"method": "r²SCAN+rVV10", "program": "dft", "energy_above_hull_meV_per_atom": 3, "magnetic_order": "antiferromagnetic"}, "notes_on_the_results": {"notes": ["In the calculated order, spins are opposed in all of the U–U pairs at 4.47 Å and in half at 6.46 Å. The real crystal's pattern can be another.", "It isn't an altermagnet, since a translation takes one spin's atoms to the other's, which makes the two spins' bands the same at every k-point. None of the orders that were searched is one."]}}